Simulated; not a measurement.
{"material": "amorphous SiO₂/largely crystalline HfO₂ with an oxide layer of 50% Sr and 50% Zr", "family": "dipole layers between amorphous silica and largely crystalline hafnia", "design": {"dopant": "Zr", "codopant": "Sr", "share": 50}, "added_cations_1e14_per_cm2": {"Sr": 3.63, "Zr": 3.63}, "method": "Learned potentials made this structure. NEP89 quenched the two films, and PET-MAD relaxed them, and then, with every mass set to 25 u, melted the middle of the stack at 5000 K, held it at 3200 K for 4.5 ps, cooled it to 1400 K in 9 ps and then to 100 K, and relaxed it. r²SCAN at 500 eV (PAW, Γ point, dipole correction) then relaxed it for up to 12 steps, towards 0.12 eV/Å. Atoms tagged 0 stayed where the potentials put them, and those tagged 2 moved as one body. The undoped stacks' and crystalline oxides' values were calculated beforehand in the DFT code, with the same PAW files. A threshold shift is the vacuum step of a blank, which is the same stack with a layer of HfO₂, less this stack's.", "check_against_measurements": "This method missed its check: for six elements, differences between mean shifts were 0.32 V off, where 0.25 was allowed and predicting no change gives 0.44. That supports a large change's direction, and not its size. The other quantities are unchecked. Measured with Sr alone, in other stacks: the most negative of five caps of unknown dose (Kirsch et al., Applied Physics Letters, 2008), whose shifts were 0.25 to 0.6 V in size (Sivasubramani et al., VLSI Symposium 2007). No measured shift was compared for Zr.", "limits": "There is no silicon channel, gate metal or fixed charge, and the layer was put at the interface by hand. The potentials have no explicit long-range electrostatics. PET-MAD's energies favour large dipoles more than r²SCAN's do, so it probably exaggerates differences between layers. The slab's free faces can set its gap. The melt's height is fixed by an assumed volume for each oxide, which the added thickness mostly repeats.", "note": "This is one small glass. Its step scatters from glass to glass by 0.6 to 1.2 V, depending on the layer, so only the mean of many is a prediction. A state's shares are as the DFT code divides it among the atoms, and another division would give other shares.", "zero_of_the_shifts": "The blank only adds HfO₂ to HfO₂, which should shift nothing, yet its vacuum step lies 0.26 ± 0.05 V from that of the stack with no layer, for an unknown cause. So the zero of these shifts is unsure by about that much, and those from the blank were mostly more negative than the measured ones.", "threshold_shift_of_all_cells_V": {"mean": -0.602, "standard_error": 0.078, "cells": 128, "mean_from_the_stack_with_no_layer": -0.338}, "r2SCAN": {"vacuum_step_hafnia_less_silica_eV": -0.641, "slab_gap_eV": 4.323, "highest_filled_state_shares": {"O": 0.96, "Si": 0.0, "Hf": 0.04, "Sr": 0.0, "Zr": 0.0}, "lowest_empty_state_shares": {"O": 0.44, "Si": 0.02, "Hf": 0.47, "Sr": 0.02, "Zr": 0.05}, "threshold_shift_V": -0.462, "largest_force_left_eV_per_angstrom": 0.089, "dopants": {"Sr": {"effective_coordination_number": 6.24, "oxygen_bond_angstrom": 2.626, "share_of_its_oxygens_on_Si": 0.45, "share_of_its_oxygens_on_Hf": 0.55}, "Zr": {"effective_coordination_number": 4.91, "oxygen_bond_angstrom": 2.049, "share_of_its_oxygens_on_Si": 0.44, "share_of_its_oxygens_on_Hf": 0.44}}, "Si_O_Si_bridges": 42, "oxygens_on_one_Si": 12, "O_O_bonds": 0}, "structure_from_the_learned_potentials": {"cell_angstrom": [10.5, 10.5, 29.0], "elements": "O Si O Si O O Si Si O Si O Si O O O O Si O O O O Si Si O O O Si O O O O O Si O O O O Si O O O O Si O O Si Si Si O O O Si O O Si O O O O O O Si Si O O O O O Si Si Si Si O O O O O Hf O Hf O Hf O O O O Hf O O O Hf O O O Hf Hf O O O O O Hf O O O Hf O O O O O Hf Hf Hf Hf Hf Hf O O Hf O O O O Hf Hf O Hf O O Hf O Hf O O O O Hf Hf Hf O O O O Sr Sr Sr Zr Zr O O O O O O O O Zr Sr O Zr O O O", "tags": "11000111100000111010100001100110101010001001010000001100100111111111110012121112111122121221121111122122122212211212212221221212222211112212121111111111111111111111", "positions_angstrom": [[4.115, 10.222, 13.278], [5.262, 6.411, 12.764], [5.775, 4.204, 5.569], [0.482, 7.724, 6.212], [7.397, 4.171, 7.579], [2.98, 3.594, 9.934], [6.76, 0.975, 10.542], [0.746, 9.076, 11.988], [3.626, 6.645, 12.726], [7.151, 4.893, 6.132], [1.87, 5.605, 8.448], [2.647, 4.184, 8.458], [4.549, 8.046, 6.47], [10.038, 4.964, 7.444], [6.983, 2.44, 9.727], [5.778, 6.098, 11.174], [5.749, 7.118, 9.912], [0.224, 9.252, 5.668], [7.236, 7.851, 9.953], [6.677, 8.81, 7.583], [7.917, 2.881, 14.353], [1.114, 0.074, 6.12], [10.056, 5.0, 5.812], [2.691, 8.866, 8.373], [0.391, 0.531, 7.489], [9.262, 2.279, 12.29], [2.46, 3.065, 11.371], [0.072, 7.45, 7.788], [1.223, 1.496, 5.339], [10.059, 5.982, 9.898], [0.341, 0.132, 11.74], [8.544, 4.627, 5.308], [3.146, 8.965, 9.943], [0.797, 4.043, 5.332], [3.092, 1.787, 12.125], [3.434, 2.932, 5.623], [6.625, 10.352, 9.423], [5.918, 7.465, 7.101], [4.088, 4.281, 7.722], [10.306, 6.548, 5.33], [1.217, 6.079, 11.834], [8.363, 1.619, 7.674], [0.286, 5.98, 8.468], [0.906, 2.73, 11.178], [2.669, 10.062, 6.174], [10.173, 6.898, 16.498], [9.507, 0.617, 8.296], [7.537, 9.067, 8.929], [5.611, 6.534, 8.393], [2.092, 7.518, 6.16], [8.942, 9.605, 8.401], [4.738, 3.371, 6.526], [5.885, 5.168, 13.539], [9.768, 1.313, 9.728], [7.131, 2.637, 8.063], [1.788, 3.089, 7.586], [5.74, 7.787, 13.474], [5.706, 2.26, 7.296], [6.842, 6.506, 6.164], [9.185, 5.513, 12.373], [5.521, 1.33, 11.553], [10.268, 1.559, 11.242], [2.34, 5.669, 12.891], [4.444, 8.019, 10.169], [2.808, 4.174, 12.479], [1.897, 8.632, 10.903], [7.818, 0.375, 11.578], [3.678, 10.402, 10.471], [4.103, 0.554, 11.9], [10.163, 6.404, 11.488], [1.808, 2.898, 5.948], [3.081, 8.616, 6.808], [9.354, 5.678, 15.781], [2.121, 8.969, 23.688], [4.07, 0.274, 17.828], [5.621, 8.966, 23.684], [7.137, 5.627, 17.84], [0.308, 6.525, 19.614], [9.058, 5.3, 19.967], [3.872, 2.569, 23.25], [1.74, 5.56, 14.365], [3.767, 1.349, 19.553], [5.729, 7.874, 19.59], [10.02, 8.031, 11.684], [3.874, 4.039, 21.859], [7.373, 4.037, 21.868], [5.734, 4.186, 18.325], [2.13, 6.526, 23.632], [9.931, 8.467, 16.211], [0.37, 4.042, 21.872], [7.37, 2.564, 23.255], [0.456, 0.127, 17.5], [5.658, 0.082, 19.963], [9.12, 6.525, 23.64], [4.027, 6.627, 19.548], [0.982, 2.476, 17.179], [6.434, 0.912, 14.914], [9.499, 6.656, 17.983], [0.839, 8.361, 18.871], [2.124, 3.717, 23.68], [7.375, 1.312, 21.668], [5.66, 9.356, 18.106], [3.879, 6.567, 21.674], [0.363, 1.316, 21.674], [7.616, 8.552, 18.101], [5.624, 5.156, 22.156], [0.368, 9.287, 21.874], [7.374, 6.565, 21.677], [5.741, 3.256, 16.504], [3.87, 9.287, 21.867], [9.119, 3.716, 23.688], [7.332, 2.122, 16.227], [9.051, 4.52, 17.826], [3.872, 7.818, 23.261], [2.271, 9.598, 18.07], [0.371, 7.82, 23.268], [9.121, 5.157, 22.164], [2.333, 2.221, 18.579], [5.622, 1.273, 23.62], [7.371, 7.817, 23.264], [3.87, 1.312, 21.668], [8.892, 0.237, 19.792], [7.373, 9.284, 21.87], [5.622, 6.523, 23.634], [9.481, 9.298, 18.523], [0.369, 2.569, 23.258], [7.674, 3.123, 18.499], [5.622, 10.401, 22.151], [0.373, 6.568, 21.682], [9.119, 8.968, 23.692], [2.119, 10.404, 22.157], [5.618, 3.715, 23.681], [7.53, 6.925, 19.518], [2.416, 10.365, 19.964], [4.098, 6.677, 15.41], [3.656, 8.158, 18.297], [2.119, 1.277, 23.625], [9.119, 10.404, 22.158], [7.215, 1.409, 19.547], [2.124, 5.158, 22.158], [9.187, 7.977, 20.084], [9.117, 1.274, 23.631], [5.382, 2.621, 19.517], [5.667, 5.383, 20.04], [10.184, 3.89, 14.137], [7.345, 4.116, 11.946], [3.884, 1.616, 15.342], [7.927, 1.007, 13.509], [0.59, 10.063, 15.232], [6.975, 0.625, 17.687], [5.474, 8.869, 16.138], [2.574, 9.451, 15.917], [9.391, 2.866, 16.602], [1.249, 1.448, 15.354], [2.385, 3.551, 16.177], [2.164, 5.839, 20.0], [0.439, 4.268, 18.203], [2.74, 5.509, 16.241], [6.749, 6.516, 15.455], [4.069, 5.312, 17.943], [4.159, 8.579, 14.733], [1.205, 9.023, 13.54], [9.284, 0.165, 14.558], [1.239, 6.642, 16.798]]}, "structure_after_r2SCAN": {"cell_angstrom": [10.5, 10.5, 29.0], "elements": "O Si O Si O O Si Si O Si O Si O O O O Si O O O O Si Si O O O Si O O O O O Si O O O O Si O O O O Si O O Si Si Si O O O Si O O Si O O O O O O Si Si O O O O O Si Si Si Si O O O O O Hf O Hf O Hf O O O O Hf O O O Hf O O O Hf Hf O O O O O Hf O O O Hf O O O O O Hf Hf Hf Hf Hf Hf O O Hf O O O O Hf Hf O Hf O O Hf O Hf O O O O Hf Hf Hf O O O O Sr Sr Sr Zr Zr O O O O O O O O Zr Sr O Zr O O O", "tags": "11000111100000111010100001100110101010001001010000001100100111111111110012121112111122121221121111122122122212211212212221221212222211112212121111111111111111111111", "positions_angstrom": [[4.154, 10.244, 13.183], [5.342, 6.461, 12.728], [5.775, 4.204, 5.569], [0.482, 7.724, 6.212], [7.397, 4.171, 7.579], [3.015, 3.642, 9.936], [6.825, 0.968, 10.513], [0.794, 9.11, 11.94], [3.71, 6.64, 12.614], [7.151, 4.893, 6.132], [1.87, 5.605, 8.448], [2.647, 4.184, 8.458], [4.549, 8.046, 6.47], [10.038, 4.964, 7.444], [7.011, 2.444, 9.715], [5.822, 6.083, 11.14], [5.772, 7.123, 9.904], [0.224, 9.252, 5.668], [7.261, 7.848, 9.944], [6.677, 8.81, 7.583], [7.989, 2.94, 14.221], [1.114, 0.074, 6.12], [10.056, 5.0, 5.812], [2.691, 8.866, 8.373], [0.391, 0.531, 7.489], [9.273, 2.322, 12.182], [2.502, 3.105, 11.367], [0.072, 7.45, 7.788], [1.223, 1.496, 5.339], [10.046, 5.978, 9.887], [0.379, 0.168, 11.713], [8.544, 4.627, 5.308], [3.2, 9.006, 9.917], [0.797, 4.043, 5.332], [3.2, 1.846, 12.072], [3.434, 2.932, 5.623], [6.618, 10.357, 9.396], [5.918, 7.465, 7.101], [4.088, 4.281, 7.722], [10.306, 6.548, 5.33], [1.294, 6.135, 11.722], [8.363, 1.619, 7.674], [0.286, 5.98, 8.468], [0.96, 2.74, 11.165], [2.669, 10.062, 6.174], [10.367, 6.99, 16.332], [9.507, 0.617, 8.296], [7.537, 9.067, 8.929], [5.611, 6.534, 8.393], [2.092, 7.518, 6.16], [8.942, 9.605, 8.401], [4.738, 3.371, 6.526], [6.031, 5.289, 13.551], [9.825, 1.35, 9.685], [7.131, 2.637, 8.063], [1.788, 3.089, 7.586], [5.811, 7.892, 13.314], [5.706, 2.26, 7.296], [6.842, 6.506, 6.164], [9.278, 5.567, 12.389], [5.62, 1.324, 11.554], [10.311, 1.586, 11.194], [2.385, 5.745, 12.824], [4.491, 8.058, 10.154], [2.772, 4.198, 12.507], [1.955, 8.692, 10.873], [7.918, 0.33, 11.486], [3.737, 10.463, 10.391], [4.172, 0.592, 11.827], [10.22, 6.443, 11.459], [1.808, 2.898, 5.948], [3.081, 8.616, 6.808], [9.562, 5.756, 15.623], [2.315, 9.071, 23.48], [4.268, 0.367, 17.644], [5.816, 9.069, 23.476], [7.314, 5.706, 17.607], [0.505, 6.624, 19.408], [9.244, 5.392, 19.754], [4.066, 2.672, 23.042], [1.777, 5.729, 14.293], [3.97, 1.455, 19.353], [5.916, 7.963, 19.389], [10.068, 8.071, 11.622], [4.068, 4.141, 21.651], [7.568, 4.14, 21.66], [5.91, 4.283, 18.124], [2.324, 6.628, 23.424], [10.086, 8.543, 16.023], [0.565, 4.144, 21.663], [7.565, 2.667, 23.046], [0.616, 0.233, 17.316], [5.846, 0.184, 19.769], [9.315, 6.627, 23.431], [4.213, 6.716, 19.355], [1.144, 2.575, 17.009], [6.534, 0.957, 14.799], [9.66, 6.763, 17.802], [0.999, 8.48, 18.707], [2.319, 3.82, 23.472], [7.57, 1.415, 21.46], [5.848, 9.449, 17.94], [4.074, 6.67, 21.466], [0.558, 1.418, 21.465], [7.792, 8.615, 17.878], [5.818, 5.259, 21.948], [0.563, 9.39, 21.666], [7.568, 6.668, 21.469], [5.838, 3.256, 16.369], [4.064, 9.39, 21.659], [9.314, 3.819, 23.48], [7.476, 2.201, 16.083], [9.224, 4.624, 17.621], [4.067, 7.921, 23.053], [2.434, 9.693, 17.919], [0.565, 7.923, 23.06], [9.316, 5.26, 21.956], [2.545, 2.316, 18.353], [5.817, 1.376, 23.412], [7.566, 7.92, 23.056], [4.064, 1.415, 21.46], [9.071, 0.341, 19.606], [7.568, 9.387, 21.662], [5.817, 6.626, 23.426], [9.626, 9.389, 18.353], [0.564, 2.672, 23.05], [7.844, 3.206, 18.273], [5.817, 10.503, 21.943], [0.568, 6.67, 21.474], [9.314, 9.071, 23.484], [2.314, 10.507, 21.949], [5.813, 3.818, 23.473], [7.713, 7.004, 19.316], [2.605, 10.488, 19.775], [4.198, 6.767, 15.26], [3.814, 8.26, 18.143], [2.314, 1.38, 23.417], [9.314, 10.507, 21.95], [7.392, 1.518, 19.366], [2.319, 5.26, 21.95], [9.346, 8.075, 19.892], [9.312, 1.377, 23.423], [5.576, 2.727, 19.339], [5.869, 5.483, 19.831], [10.336, 3.88, 14.039], [7.428, 4.168, 11.959], [4.04, 1.695, 15.253], [8.0, 1.03, 13.405], [0.716, 10.181, 15.109], [7.179, 0.683, 17.527], [5.65, 8.934, 15.988], [2.715, 9.587, 15.777], [9.557, 2.953, 16.412], [1.36, 1.568, 15.16], [2.528, 3.645, 15.973], [2.354, 5.924, 19.793], [0.623, 4.368, 17.986], [2.874, 5.592, 16.121], [7.05, 6.835, 15.308], [4.247, 5.403, 17.759], [4.269, 8.663, 14.64], [1.273, 9.039, 13.472], [9.376, 0.279, 14.498], [1.419, 6.768, 16.733]]}, "run_times": ["melt and quench of 2 cells with the learned potential PET-MAD, 64 runs (164 atoms): 3,184 to 4,962 s each on 4 vCPUs (AMD EPYC, Intel Xeon).", "r²SCAN relaxation, 128 runs (164 atoms): 120 to 1,260 s each on 16 vCPUs (AMD EPYC, Intel Xeon).", "HSE06 single point, 4 runs (164 atoms): 461 to 1,024 s each on 16 vCPUs (AMD EPYC, Intel Xeon)."]}